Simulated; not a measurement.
{"formula": "Mg2Au4InSn", "space_group": "R-3m", "property": "Mössbauer parameters", "of": {"nucleus": "197Au"}, "method": {"name": "r²SCAN", "program": "dft", "known_error": "Those of linear gold(I) were 11 to 38% too small, and those of square-planar gold(III) up to 1.9 mm/s off, most of all where the measured one is near zero."}, "notes": ["Spin–orbit coupling is left out, which can move the gradients at and beside Au, In and Sn. In our tests it moved some heavy elements' by next to nothing, and Bi's in Bi₂Se₃ by over half.", "The line was fitted to shifts from −1.47 to +2.45 mm/s, so one outside that range may be further off."], "caution": "Some of these results are doubtful; see the notes after them.", "values": {"sites": {"Au1": {"isomer_shift_mm_per_s": null, "quadrupole_splitting_mm_per_s": -0.06}, "Au2": {"isomer_shift_mm_per_s": null, "quadrupole_splitting_mm_per_s": 0.23, "Vzz_1e21_V_per_m2": 2.21, "asymmetry": 0, "Vzz_axis": "along c (along its bonds to Mg and Sn)"}}}, "structure": {"cell": {"a": 4.748, "c": 23.402}, "sites": [["Mg", "6c", 0, 0, 0.2501], ["Au", "6c", 0, 0, 0.1229], ["Au", "6c", 0, 0, 0.3724], ["In", "3a", 0, 0, 0], ["Sn", "3b", 0, 0, 0.5]], "relaxed_in": "r²SCAN", "starting_structure": "a calculated one from the Alexandria database"}, "ground_state": {"method": "r²SCAN", "program": "dft", "energy_above_hull_meV_per_atom": 86, "magnetic_order": "none"}, "notes_on_the_results": {"notes": ["The parameters are for atoms at rest. Velocities are for the γ ray of 77.3 keV. The splitting has the sign of eQVzz, for the ground level's tabulated quadrupole moment Q of +547 mb (Stone, IAEA, INDC(NDS)-0833, 2021). A site's number counts its element's sites in the structure's order.", "At Au1 the isomer shift comes out as +4.01 mm/s.", "At Au1, a coarser mesh of k-points changes the quadrupole splitting by 0.02 mm/s.", "So its gradient, in 10²¹ V/m², isn't given as a value: Vzz = −0.60 along c (along its bonds to In and Mg) and η = 0.", "At Au2 the isomer shift comes out as +3.40 mm/s.", "At Au2, a coarser mesh of k-points changes the quadrupole splitting by 0.03 mm/s.", "By Löwdin's projections in the DFT code, Au1's d orbitals hold 9.75 electrons, and dxy + dx²−y² − (dxz + dyz)/2 − dz² is 0.00, with z along the axis of Vzz; Au2's d orbitals hold 9.75 electrons, and dxy + dx²−y² − (dxz + dyz)/2 − dz² is 0.00, with z along the axis of Vzz. These counts move charge from anions to cations, so they compare only between sites with like neighbours, and to about 0.03 electron. A positive imbalance makes Vzz more positive, but uneven p orbitals, which aren't counted, often outweigh it.", "The isomer shift is against a source in Pt, from the density at the nucleus by a straight line that is fitted to the measured shifts of 12 sites. It misses those by nearly a fifth of their range, so the shift isn't given as a value."]}, "run_times": {"this_property": ["r²SCAN single point with electric field gradients (8 atoms, 2,916 k-points): 93 s on 4 vCPUs (Intel Xeon).", "r²SCAN single point with electric field gradients on a coarser k-mesh as a check (8 atoms, 1,323 k-points): 61 s on 4 vCPUs (Intel Xeon).", "r²SCAN single point (8 atoms, 784 k-points): 28 s on 4 vCPUs (AMD EPYC).", "Together these used 12 vCPU-minutes."]}}